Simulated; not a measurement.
{"formula": "C10H12O4N2", "space_group": "P-1", "property": "Bader charges", "method": {"name": "r²SCAN+rVV10, with Bader's analysis of the density", "program": "our DFT code", "known_error": "In our tests on over 100 crystals, our DFT code's and VASP's mean charges of an element differed by 0.01 e in the median, and by about 0.3 e at most, in perchlorates, where our DFT code's match a calculation with all the electrons."}, "notes": ["Sites are numbered by element in the order of the structure's list, and are given only where an element's atoms differ by 0.05 e or more.", "A Bader charge is not an oxidation state: in a salt it's usually smaller, and in an alloy it also counts how the atoms share the space.", "Our own script averages the atoms' charges, and gives any maximum of the density on a bond between two like atoms of a non-metal or metalloid to those atoms.", "The remaining notes are on the crystal's structure and ground state.", "In a crystal of molecules, the gap in r²SCAN+rVV10 was typically 35 to 45% narrower than by G₀W₀ in our tests."], "values": {"mean_charges_e": {"C": 0.5, "H": 0.21, "O": -1.23, "N": -1.31}, "charges_of_unlike_sites_e": {"C1": 2.16, "C2": -0.03, "C3": -0.03, "C4": 0.45, "C5": -0.04, "H1": 0.05, "H2": 0.5, "H3": 0.06, "H4": 0.08, "H5": 0.07, "H6": 0.49, "O1": -1.16, "O2": -1.29}, "mean_basin_volumes_Å3": {"C": 8.5, "H": 5.0, "O": 15.0, "N": 16.0}}, "structure": {"cell": {"a": 4.862, "b": 6.234, "c": 7.993, "alpha": 82.6, "beta": 80.4, "gamma": 89.22}, "sites": [["C", "2i", 0.0203, 0.1946, 0.1224], ["C", "2i", 0.0732, 0.2978, 0.5784], ["C", "2i", 0.16, 0.5936, 0.3489], ["C", "2i", 0.1617, 0.0838, 0.66], ["C", "2i", 0.2327, 0.3936, 0.4267], ["H", "2i", 0.2292, -0.0246, 0.5638], ["H", "2i", 0.2367, 0.4287, 0.9586], ["H", "2i", 0.2844, 0.6655, 0.2303], ["H", "2i", 0.334, 0.1024, 0.7293], ["H", "2i", 0.4155, 0.3122, 0.3678], ["H", "2i", 0.4384, 0.2297, 0.0514], ["O", "2i", 0.0724, 0.013, 0.2218], ["O", "2i", 0.215, 0.7283, 0.8743], ["N", "2i", 0.2509, 0.2757, 0.0192]], "relaxed_in": "r²SCAN+rVV10", "starting_structure": "a measured one from the Crystallography Open Database"}, "ground_state": {"method": "r²SCAN+rVV10", "program": "our DFT code", "energy_above_hull_meV_per_atom": 154, "magnetic_order": "none"}, "notes_on_the_results": {"notes": ["The remaining notes are on the crystal's structure and ground state.", "Its volume ends 8% smaller than in the measured structure from which it began. The calculation leaves out thermal and zero-point expansion."]}, "run_times": {"this_property": ["Our DFT code, r²SCAN+rVV10 single point with Bader charges (28 atoms, 168 k-points): 16 s on 16 vCPUs (AMD EPYC)."]}}